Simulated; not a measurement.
{"formula": "SrGa2Te4", "space_group": "I422", "property": "Pockels effect", "method": {"name": "r²SCAN perturbation theory for χ⁽²⁾, the Raman tensors and the Born charges, and r²SCAN+rVV10 finite displacements for the vibrations at Γ, in a clamped cell at 0 K and at low optical frequency", "program": "The DFT code, with our own scripts for combining those by Veithen, Gonze and Ghosez's formula", "known_error": "In our tests on three crystals whose gaps in r²SCAN are under 1.5 eV, CdSe's r was 0.9 times the measured one, GaAs's 1.4 times, and CuCl's had the wrong sign."}, "notes": ["r is in Voigt's notation, with x, y and z along a, b and c. Symmetry gives the entries that aren't listed, and all change sign in the inverted crystal.", "Each largest value is over all polarisations of the light and directions of the field. The field's sense, which isn't given, is the one that makes r positive, and its parts' signs follow that.", "A field E changes the refractive index n by −n³rE/2.", "The values leave out spin–orbit coupling.", "The remaining notes are on the crystal's structure and ground state.", "Without spin–orbit coupling, a narrow gap in r²SCAN+rVV10 of a compound of Sb, Te, Hg or Tl can be too wide as well as too narrow.", "With spin–orbit coupling a gap in r²SCAN+rVV10 is usually too narrow, so it needn't be nearer the real one than the gap without."], "caution": "The crystal's structure or ground state is in some doubt; see the notes after the results.", "values": {"largest_r_pm_per_V": 0.5, "largest_n3r_pm_per_V": 13.2, "largest_n3r_over_the_permittivity_along_the_field_pm_per_V": 1.17, "of_the_largest_r": {"light_polarised": "at θ = 45° from z, at any φ", "field": "at θ = 90° from z and at the light's φ plus 90°", "electrons_part_pm_per_V": 0.0, "ions_part_pm_per_V": 0.5, "clamped_permittivity_along_the_field": 11.3, "vibrations_that_give_most": [{"frequency_cm-1": 67, "part_pm_per_V": 1.21, "kinetic_energy": "67% on Te and 33% on Ga"}, {"frequency_cm-1": 116, "part_pm_per_V": -0.92, "kinetic_energy": "51% on Sr and 43% on Te"}, {"frequency_cm-1": 72, "part_pm_per_V": 0.59, "kinetic_energy": "52% on Te, 36% on Sr and 12% on Ga"}]}, "r_pm_per_V": {"r41": -0.5}, "electrons_parts_pm_per_V": {"r41": 0.0}, "ions_parts_pm_per_V": {"r41": -0.5}, "refractive_indices_for_light_polarised": {"across c": 2.729, "along c": 3.208}}, "structure": {"cell": {"a": 8.256, "c": 6.685}, "sites": [["Sr", "2a", 0, 0, 0], ["Ga", "4c", 0, 0.5, 0], ["Te", "8j", 0.1747, 0.6747, 0.25]], "relaxed_in": "r²SCAN+rVV10", "starting_structure": "a calculated one from the Materials Project"}, "ground_state": {"method": "r²SCAN+rVV10", "program": "dft", "energy_above_hull_meV_per_atom": 11, "magnetic_order": "none"}, "notes_on_the_results": {"notes": ["The electrons' response keeps r²SCAN's own gap, which is about 0.6 eV on its k-mesh, though a mesh can miss the band edges. The cell is clamped, as above its acoustic resonances, so the part that a piezoelectric strain adds is left out.", "An assumed error of 0.06 eV/Å² in the force constants could change the largest r by about 0.08 pm/V.", "The product n³r is largest for about the same light and field as r.", "The ratio of n³r to the clamped permittivity along the field is largest for about the same light and field as r.", "The remaining notes are on the crystal's structure and ground state.", "The crystal lies 11 meV per atom above another structure of this formula, a measured one (COD 1536651) in space group Cccm."]}, "run_times": {"this_property": ["r²SCAN DFPT Raman tensors and χ⁽²⁾ with their ground state (7 atoms, 4×4×4 k-mesh, 7×7×7 k-mesh for the density and further k-points of its own for the field's response): 9.1 min on 16 vCPUs (Intel Xeon).", "r²SCAN+rVV10 finite-difference Γ-point phonons with their ground state (7 atoms, 96 k-points): 58 s on 16 vCPUs (Intel Xeon).", "r²SCAN DFPT permittivity and Born charges with their ground state (7 atoms, 96 k-points, 7×7×7 k-mesh for the density and further k-points of its own for the field's response): 67 s on 16 vCPUs (Intel Xeon).", "Together these used 3.0 vCPU-hours."]}}